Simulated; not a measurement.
{"formula": "Cu2HfTe2Se", "space_group": "C2/m", "property": "point defect", "of": {"defect": "Se on Te's site", "site": ["Te", "4i", 0.419, 0, 0.6294]}, "method": {"name": "DD-RSH-CAM supercell at one k-point, with the atoms held where r²SCAN left them after a search in PBEsol, and corrected for its size", "program": "VASP 6.6.1, with our DFT code for the band gap and the permittivities, and pydefect 0.10.1 for the correction"}, "notes": ["An electron that might trap itself beside it wasn't sought. Only the nearest neighbours are listed, so longer bonds may be left out.", "The remaining notes are on the crystal's structure and ground state.", "r²SCAN puts Cu's and Ag's filled d levels too high, so such a compound's gap is typically 0.6 to 1.1 eV too narrow, and can close."], "values": {"host_band_gap_eV": 0.99, "stable_charges": [0], "transition_levels": []}, "structure": {"cell": {"a": 19.885, "b": 4.021, "c": 7.238, "beta": 98.39}, "sites": [["Cu", "4i", 0.0451, 0, 0.1569], ["Cu", "4i", 0.287, 0, 0.5761], ["Hf", "4i", 0.3579, 0, 0.9488], ["Te", "4i", 0.2498, 0, 0.2166], ["Te", "4i", 0.419, 0, 0.6294], ["Se", "4i", 0.083, 0, 0.854]], "relaxed_in": "r²SCAN", "starting_structure": "a calculated one from the Open Quantum Materials Database"}, "ground_state": {"method": "r²SCAN", "program": "our DFT code", "energy_above_hull_meV_per_atom": 14, "magnetic_order": "none"}, "notes_on_the_results": {"notes": ["Charges from +2 to −2 were calculated, in a supercell of 48 atoms whose images lie 10.8 Å apart. There, at one mean-value k-point, away from Γ, VASP relaxed 16 defect structures with PBEsol, and then, with r²SCAN, the best at each charge that the defect held. A relaxation stops, often at its first step in the second functional, once it is predicted to gain under 4 meV more in the first or 8 meV in the second, and that gain is counted. One that runs out of steps may have up to 50 meV left. The size correction (after Kumagai and Oba) uses a static permittivity of 11 to 20 by axis. Of two sites it is on the one that is lowest at a charge of 0, by 0.32 eV in PBEsol. Its other charges were started only there, and on another site its levels may differ.", "VASP then ran DD-RSH-CAM on one of the defect's structures and on the perfect cell, with the atoms held. Those are the states that were stable in r²SCAN or might become so, and the hybrid hasn't tested any other charge. The valence-band top is the perfect cell's highest level, moved by r²SCAN's step from its k-point to the true top, and the gap of 1.0 eV is DD-RSH-CAM's by our DFT code. These values leave out spin–orbit coupling, which narrows the ground state's gap by 0.09 eV. DD-RSH-CAM's share of exact exchange falls from 100% at short range to 9% at long range, which is the inverse of the crystal's electronic permittivity, and is half way between at 0.4 Å. Where a band edge is made of d levels whose shell isn't full, DD-RSH-CAM's gap can be far too wide: by 1 to 3 eV in the monoxides from MnO to NiO (Liu et al., 2020, J. Phys.: Condens. Matter 32, 015502). In our tests it is 0.7 eV too wide in TiO₂, whose shell is empty, and in LiCoO₂, whose cobalt has no moment, it is 6.5 eV where HSE06 gives 4.2. In our tests DD-RSH-CAM gives Cu₂O its measured gap, but makes those of CuCl, CuBr and CuI 0.5 to 0.8 eV too wide.", "The defect is neutral at every Fermi level, with no level found in the gap. No positive state was found to be stable in the gap. No negative state was found to be stable in the gap.", "Counting from the valence-band top, the study from r²SCAN's energies, in HSE06's gap of 0.9 eV, has no level in the gap.", "At a charge of 0, it has 3 Cu at 2.43 to 2.48 Å and 1 Hf at 2.53 Å, where Te had 3 Cu at 2.58 Å and 1 Hf at 2.76 Å."], "on_the_method": {"known_error": "This sort of defect wasn't checked systematically, but donors' levels deeper than 0.1 eV were 0.4 eV from measured ones on average, and anion vacancies' 0.2 eV."}}, "run_times": {"this_property": ["Our DFT code, r²SCAN DFPT permittivity and Born charges with their ground state (12 atoms, 135 k-points, 375-point k-mesh for the density and further k-points of its own for the field's response): 5.2 min on 16 vCPUs (Intel Xeon).", "Our DFT code, RPA@r²SCAN dielectric matrix at one q-point with its ground state (12 atoms, 4 k-points, 1,194 empty bands, 150 eV screening cutoff): 44 s on 16 vCPUs (AMD EPYC).", "Our DFT code, DD-RSH-CAM single point, 2 runs (12 atoms, 64 k-points): 3.2 to 3.8 min each on 16 vCPUs (AMD EPYC).", "Our DFT code, DD-RSH-CAM's screened stand-in single point with band energies (12 atoms, 64 k-points, bands at 4 k-points): 5.2 min on 16 vCPUs (AMD EPYC).", "Our DFT code, r²SCAN single point (12 atoms, 36 k-points): 14 s on 4 vCPUs (AMD EPYC).", "Our DFT code, HSE06 single point with band energies (12 atoms, 64 k-points, bands at 4 k-points): 6.8 min on 16 vCPUs (AMD EPYC).", "Our DFT code, HSE06 single point (12 atoms, 64 k-points): 3.2 min on 16 vCPUs (AMD EPYC).", "Our DFT code, r²SCAN single point with band energies (12 atoms, 80 k-points, bands at 4 k-points): 19 s on 4 vCPUs (AMD EPYC).", "Our DFT code, r²SCAN DFPT Γ-point phonons, permittivity and Born charges with their ground state (12 atoms, 135 k-points, 375-point k-mesh for the density and further k-points of its own for the field's response): 5.8 min on 16 vCPUs (AMD EPYC).", "pydefect, finite-size charge corrections, 12 runs: 2 to 4 s each on 4 vCPUs (Intel Xeon), summing to 29 s.", "Its runs, timed or not, include those on the perfect crystal, and the semilocal search for the defect's structures."]}}